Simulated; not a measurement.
{"series": "Core levels after a step on bare Rh(111): MMe₃ dissociates at its bond to Me", "what_changes": "the central atom M", "about": "These values are gathered from the members' own records, and the series may have further members that aren't given here. A pair of members is compared in the methods that have both. The methods disagree on it if two put it in opposite orders, each by more than any stated margin, and it's otherwise too close to tell if one is within that margin. Signs are counted likewise. A percentage is null where the mean size is within the margin. Agreement between methods doesn't show that they're right.", "quantities": [{"quantity": "C 1s binding energy from the Fermi level, in eV", "methods_and_checks": ["Plane-wave PAW DFT in VASP 6.6.1, as the difference of total energies with and without a core hole, corrected on a surface for the hole's periodic images. Each functional takes the same structure, which r²SCAN+rVV10 in our DFT code relaxed, mostly from a learned potential's proposal. Each element's binding energies are tied to one measured line, so the functionals' agreement on their size shows little, and it's their changes between members that test them. The runs have a frozen core, and on our test molecules r²SCAN's 2p shifts of Al, Si, P and S were on average 6 to 7% larger than all-electron PySCF's, by up to 0.6 eV, and some metals' were off by as large a share or more. A small shift whose initial- and final-state parts nearly cancel can be off by a larger one. A member with unlike atoms of an element gives the sort that its note names. Unless the quantity names an element, that atom can be of another element from one member to the next, as the one that binds comes first. Outside metals each face has its own zero, its vacuum level, so a change of binding energy between faces includes that of their potentials, and spectra wouldn't show it as it stands. Members can differ in their site and coverage, and their own records have the known errors."], "members": [{"member": "Al (monomer)", "note": "1s of C in CH3, bonded to 3 H, and to 2 Rh of the surface; its sort is unchecked against measurements", "r²SCAN": 283.85, "RPBE": 283.91, "PBEsol": 283.94}, {"member": "In", "note": "1s of C in CH3, bonded to 3 H, and to 3 Rh of the surface; its sort is unchecked against measurements", "r²SCAN": 283.98, "RPBE": 284.06, "PBEsol": 284.11}], "agreement": {"margin": 0.1, "all methods": {"on_each_member's_sign": {"agree": 2, "disagree": 0}, "on_each_pair's_order": {"agree": 1, "disagree": 0}}, "RPBE against r²SCAN": {"on_each_member's_sign": {"agree": 2, "disagree": 0}, "on_each_pair's_order": {"agree": 1, "disagree": 0}, "mean_difference": 0.07, "mean_absolute_difference_as_percent_of_the_mean_size": 0.0, "mean_absolute_difference_in_changes_between_members_as_percent_of_their_mean_size": 15.4}, "PBEsol against r²SCAN": {"on_each_member's_sign": {"agree": 2, "disagree": 0}, "on_each_pair's_order": {"agree": 1, "disagree": 0}, "mean_difference": 0.11, "mean_absolute_difference_as_percent_of_the_mean_size": 0.0, "mean_absolute_difference_in_changes_between_members_as_percent_of_their_mean_size": 30.8}}}, {"quantity": "shift from the substrate's own line, of a surface atom that the species has changed, in eV", "methods_and_checks": ["Plane-wave PAW DFT in VASP 6.6.1, as the difference of total energies with and without a core hole, corrected on a surface for the hole's periodic images. Each functional takes the same structure, which r²SCAN+rVV10 in our DFT code relaxed, mostly from a learned potential's proposal. Each element's binding energies are tied to one measured line, so the functionals' agreement on their size shows little, and it's their changes between members that test them. The runs have a frozen core, and on our test molecules r²SCAN's 2p shifts of Al, Si, P and S were on average 6 to 7% larger than all-electron PySCF's, by up to 0.6 eV, and some metals' were off by as large a share or more. A small shift whose initial- and final-state parts nearly cancel can be off by a larger one. A member with unlike atoms of an element gives the sort that its note names. Unless the quantity names an element, that atom can be of another element from one member to the next, as the one that binds comes first. Outside metals each face has its own zero, its vacuum level, so a change of binding energy between faces includes that of their potentials, and spectra wouldn't show it as it stands. Members can differ in their site and coverage, and their own records have the known errors."], "members": [{"member": "Al (monomer)", "note": "3d5/2 of surface Rh bonded to 9 Rh, and to C and Al of the species; its sort is unchecked against measurements", "r²SCAN": -0.04, "RPBE": -0.08, "PBEsol": -0.12}, {"member": "In", "note": "3d5/2 of surface Rh bonded to 9 Rh, and to C of the species; its sort is unchecked against measurements", "r²SCAN": -0.28, "RPBE": -0.29, "PBEsol": -0.28}], "agreement": {"margin": 0.1, "all methods": {"on_each_member's_sign": {"agree": 1, "disagree": 0, "too_close_to_tell": 1}, "on_each_pair's_order": {"agree": 1, "disagree": 0}}, "RPBE against r²SCAN": {"on_each_member's_sign": {"agree": 1, "disagree": 0, "too_close_to_tell": 1}, "on_each_pair's_order": {"agree": 1, "disagree": 0}, "mean_difference": -0.025, "mean_absolute_difference_as_percent_of_the_mean_size": 15.6, "mean_absolute_difference_in_changes_between_members_as_percent_of_their_mean_size": 12.5}, "PBEsol against r²SCAN": {"on_each_member's_sign": {"agree": 1, "disagree": 0, "too_close_to_tell": 1}, "on_each_pair's_order": {"agree": 1, "disagree": 0}, "mean_difference": -0.04, "mean_absolute_difference_as_percent_of_the_mean_size": 25.0, "mean_absolute_difference_in_changes_between_members_as_percent_of_their_mean_size": 33.3}}}]}